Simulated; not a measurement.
{"formula": "AsP5", "space_group": "Cm", "property": "relaxed structure and formation energy", "method": {"name": "r²SCAN+rVV10", "program": "dft", "known_error": "On layered crystals in our tests, it missed measured formation enthalpies by 0.08 eV per atom and volumes by 1.9% on average. Its competing phases and elements may have used any of our builds. Put on one zero, their energies agreed within 0.13 meV per atom in nine of ten, but about one magnetic run in fifty ended in another state."}, "notes": ["A learned potential took the relaxation's first steps, and DFT finished it. No distortion of lower symmetry was looked for, except any that an order of spins or orbitals brings, so the crystal may be unstable against one.", "The hull is built from a list of measured and predicted phases of these elements, in the same method. Most of those were relaxed by a learned potential and then loosely by DFT, which in a few left the potential's cell as it was.", "A label such as P1 counts that element's sites, in the structure's order.", "The formation energy is relative to grey As and black P (measured enthalpies usually start from red P or else from white P, which lies higher).", "Our list of phases has no other structure of this formula, so none was compared."], "caution": "Some of these results are doubtful; see the notes after them.", "values": {"formation_energy_eV_per_atom": 0.03, "energy_above_hull_meV_per_atom": 30, "cohesive_energy_eV_per_atom": 3.44, "band_gap_eV": 0.39, "gap_is_direct": true, "least_direct_gap_eV": 0.39, "density_g_per_cm3": 3.07, "volume_Å3_per_atom": 20.72, "magnetic_order": "none", "dimensions_of_bonding": 2, "is_polar": true, "nearest_neighbours_Å": {"P–P": 2.23, "As–P": 2.33}, "neighbours": {"As": "3 P (2 at 2.33 and 1 at 2.39 Å)", "P1": "3 P (2 at 2.23 and 1 at 2.25 Å)", "P2": "2 P at 2.26 Å and 1 As at 2.39 Å", "P3": "1 P at 2.23 Å and 2 As at 2.33 Å", "P4": "3 P at 2.23 Å", "P5": "3 P (1 at 2.25 and 2 at 2.26 Å)"}, "lowest_mixture_of_other_formulas": [{"formula": "P", "share_of_atoms": 0.833}, {"formula": "As", "share_of_atoms": 0.167}], "energy_above_that_mixture_meV_per_atom": 30}, "structure": {"cell": {"a": 10.765, "b": 3.351, "c": 8.118, "beta": 121.87}, "sites": [["As", "2a", 0, 0, 0], ["P", "2a", 0.0369, 0, 0.4886], ["P", "2a", 0.2589, 0, 0.1387], ["P", "2a", 0.4263, 0, 0.7675], ["P", "2a", 0.6025, 0, 0.701], ["P", "2a", 0.7919, 0, 0.3449]], "relaxed_in": "r²SCAN+rVV10", "before_relaxation": {"source": "a calculated one from the Alexandria database", "space_group": "Cm", "cell": {"a": 11.267, "b": 3.367, "c": 8.49, "beta": 124.24}, "sites": [["As", "2a", 0, 0, 0], ["P", "2a", 0.0276, 0, 0.5011], ["P", "2a", 0.2563, 0, 0.1484], ["P", "2a", 0.4236, 0, 0.7685], ["P", "2a", 0.5944, 0, 0.7107], ["P", "2a", 0.7863, 0, 0.3477]]}}, "notes_on_the_results": {"notes": ["With a gap as narrow as this crystal's, r²SCAN+rVV10 can put the wrong valley lowest, as it does in Ge.", "Through its 3 P, As shares corners with 2 As (As–P–As 92°).", "The strongest bonds, judged by their lengths, form layers, and the shortest contact between those is P–P at 3.56 Å.", "No moments survive from a start with parallel spins.", "The band gap is direct, at the zone-boundary point k = (1, 0, −0.5). Here k is in the reciprocal axes of the conventional cell.", "In r²SCAN+rVV10, a gap as narrow as this crystal's is often half the real one, or less."]}, "run_times": {"relaxation_and_ground_state": ["The learned potential PET-MAD, first guess at the structure, which DFT may not use (6 atoms): 13 s on 4 vCPUs (AMD EPYC).", "r²SCAN+rVV10 single point (6 atoms, 81 k-points, spin-polarised): 10 s on 4 vCPUs (AMD EPYC).", "r²SCAN+rVV10 relaxation, 3 runs (6 atoms): from 5 s (144 k-points, 2 steps) to 11 s (300 k-points, 5 steps) on 16 vCPUs (AMD EPYC), summing to 27 s.", "r²SCAN+rVV10 single point with band energies (6 atoms, 200 k-points, bands at 285 k-points): 11 s on 16 vCPUs (AMD EPYC).", "r²SCAN+rVV10 single point with band energies (6 atoms, 200 k-points, bands at 16 k-points): 10 s on 4 vCPUs (AMD EPYC).", "Together these used 12 vCPU-minutes."]}}